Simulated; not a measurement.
{"guest": "O", "face": "Pd(111)", "about": "O on the face and between the atoms under it. That bears on whether it gathers at the face of a growing film of Pd, or is buried in it.", "coverage": "9 O atoms in the cell, or 15.1 on each nm². One goes under the face while the others stay on their sites.", "method": "Plane-wave PAW DFT in VASP 6.6.1, with its usual datasets at 450 eV. rev-vdW-DF2 made the structures, from the proposals of the learned potential PET-MAD. RPBE, BEEF-vdW and r²SCAN+rVV10 are single points on those, with all lengths scaled to each one's own lattice. The face is an ideal one, in a small cell with no other defect, and energies are electronic unless they say otherwise. The slab is Pd54, 11.3 Å thick with its lowest 18 atoms held, in a cell of 0.60 nm² by 24.8 Å. Its k-mesh is 3×3 for structures and 4×4 shifted for energies, which are extrapolated from a Gaussian smearing of 0.2 eV, and have a dipole correction. The slab's runs have no spin, and each state was tested for a magnet from one start in rev-vdW-DF2. Against rev-vdW-DF2's, lengths are +1.8% in RPBE, +1.8% in BEEF-vdW, -0.3% in r²SCAN+rVV10. A depth is measured from the surface that a ball of radius 4 Å traces as it rolls over the film's nuclei. An atom is on the face where that is negative, shallow down to 2.15 Å, and deep from there to 4.3 Å.", "search": "PET-MAD relaxed 64 layers on the lone atom's sites, and DFT 2 of them. The layer is the lowest whose atoms all stay apart and on the face. The atom that goes under is PET-MAD's most weakly bound, among those whose removal moves no other by over 0.9 Å, if there are any. PET-MAD relaxed 185 starts of that atom, on the face and under it, and found 22 minima that leave the other atoms on their sites. DFT relaxed the lowest few of each zone, and also started in up to three shallow holes where PET-MAD has no minimum. A zone's state is the lowest that ended there. Any structure in which whole planes of the film had slid was set aside, even if lower, since these values are for the unfaulted film. PET-MAD then tried 96 bands between near minima, and 48 pushes of the atom. A top is the highest saddle that DFT converged on the lowest route that was found between two states, and was followed down on both sides. A route may begin at any site on the face whose depth is less than −0.8 Å, since moves along the face are taken to be easier. A lower state or route may exist, and a hop this near the face needn't have the bulk's barrier. Last, as a test, each buried state with a film atom over 0.6 Å off its clean site was shaken at random, by about 0.08 Å an atom, and relaxed again. One such shake can miss an unstable state.", "known_errors": ["Our check against measurements, mostly quoted ones, had only lone atoms in pure metals, with no halogen and only two on a lattice site. It added the interstitials' zero-point energies. For the deepest H's energy against the enthalpy of solution in the bulk, in 14 cases (H), rev-vdW-DF2 was off by a mean 0.11 eV (24% of their mean size), and by 21% in the changes between them, which met our mark. The first figure is 42% in RPBE, 52% in BEEF-vdW and 23% in r²SCAN+rVV10. For the face's state against the deepest, beside the enthalpy of segregation, in 15 cases (C, S, Si and H), rev-vdW-DF2 was off by a mean 0.29 eV (23% of their mean size), and by 56% in the changes between them, which missed our mark. The first figure is 25% in RPBE, 25% in BEEF-vdW and 30% in r²SCAN+rVV10. Those on a lattice site were off by 0.70 eV (50%) and 0.75 eV (79%), against measurements that we had marked beforehand as weak.", "For the barriers against measured ones, most of which are of diffusion in the bulk and were set beside the inner hop's, in 15 cases (C, H, N and O), rev-vdW-DF2 was off by a mean 0.24 eV (18% of their mean size), and by 34% in the changes between them, which missed our mark. The first figure is 17% in RPBE, 19% in BEEF-vdW and 19% in r²SCAN+rVV10.", "In random samples, the differences between a case's states and tops moved by a mean 0.01 eV (1% of their mean size) and at most 0.10 eV, in 174 cases, with two more k-points each way in rev-vdW-DF2. Lone atoms' formation energies then moved by a mean 0.01 eV (1% of their mean size) and at most 0.14 eV, in 171 cases. The Bader charges' grid wasn't tested.", "Our DFT code, a second code with its own datasets, differed on the energies between states and tops by a mean 0.02 eV (1% of their mean size) and at most 0.14 eV, in 122 cases, and in r²SCAN+rVV10 by a mean 0.02 eV (1% of their mean size) and at most 0.15 eV, in 122 cases. It didn't repeat the formation energies.", "On lattice sites, a larger slab moved those differences in rev-vdW-DF2 by a mean 0.11 eV (13% of their mean size) and at most 0.53 eV, in 18 cases, and the formation energies by a mean 0.09 eV (5% of their mean size) and at most 0.59 eV, in 20 cases.", "Between the atoms, a larger slab moved those differences in rev-vdW-DF2 by a mean 0.08 eV (4% of their mean size) and at most 0.37 eV, in 9 cases, and the formation energies by a mean 0.05 eV (4% of their mean size) and at most 0.20 eV, in 9 cases.", "With three times the starts, on the same potential, 1 of 119 states and 1 of 15 tops were new or over 0.05 eV lower."], "states": {"on the face": {"mean_formation_energy_eV": {"from": "H2O less H2, in the gas", "rev-vdW-DF2": 2.0, "RPBE": 2.38, "BEEF-vdW": 2.21, "r²SCAN+rVV10": 2.06, "range": "0.38 eV, 18% of their mean size", "signs": "agree"}, "in_rev-vdW-DF2": {"depth_Å": -1.52, "height_over_the_clean_face's_outermost_atoms_Å": 1.2, "nearest_neighbours_Å": {"Pd": [2.0, 2.0, 2.0]}, "nearest_other_guest_Å": 2.76, "largest_move_of_a_film_atom_Å": 0.04, "strain_energy_of_the_film_without_its_guests_on_the_structures_mesh_eV": 0.06, "wavenumbers_cm-1": "381 381 427", "it_and_its_neighbours_Å": "O 0.00 0.00 1.20; Pd -1.38 0.80 0.00; Pd 0.00 -1.60 0.00; Pd 1.38 0.80 0.00; O 1.38 -2.39 1.20; O -1.38 -2.39 1.20; O -1.38 2.39 1.20; O -4.15 2.39 1.20; O 1.38 2.39 1.20; O -2.76 0.00 1.19; O -4.15 -2.39 1.19; O 2.76 0.00 1.19"}}, "shallow": {"energy_over_that_on_the_face_eV": {"rev-vdW-DF2": -0.89, "RPBE": -0.89, "BEEF-vdW": -1.03, "r²SCAN+rVV10": -1.16, "range": "0.27 eV, 27% of their mean size", "signs": "agree"}, "in_rev-vdW-DF2": {"depth_Å": 0.74, "height_over_the_clean_face's_outermost_atoms_Å": -0.51, "nearest_neighbours_Å": {"Pd": [1.93, 1.97, 1.97]}, "nearest_other_guest_Å": 2.65, "bader_charge_e": -0.73, "largest_move_of_a_film_atom_Å": 1.45, "strain_energy_of_the_film_without_its_guests_on_the_structures_mesh_eV": 2.25, "wavenumbers_cm-1": "404 526 609", "it_and_its_neighbours_Å": "O 0.00 0.00 -0.51; Pd 0.00 -0.31 -2.42; Pd -1.43 -1.07 0.32; Pd 1.43 -1.07 0.32; O 1.50 0.56 1.60; O -1.50 0.56 1.60; O 2.83 -2.06 1.26; O 0.00 -1.99 1.40; O -2.83 -2.06 1.26; O -2.75 2.86 1.19; O 4.15 0.41 1.22; O 2.74 2.86 1.19"}}, "deep": {"energy_over_that_on_the_face_eV": {"rev-vdW-DF2": -0.41, "RPBE": -0.57, "BEEF-vdW": -0.61, "r²SCAN+rVV10": -0.67, "range": "0.26 eV, 46% of their mean size", "signs": "agree"}, "in_rev-vdW-DF2": {"depth_Å": 3.7, "height_over_the_clean_face's_outermost_atoms_Å": -3.76, "nearest_neighbours_Å": {"Pd": [1.94, 1.95, 1.95, 1.97]}, "nearest_other_guest_Å": 5.38, "bader_charge_e": -0.71, "largest_move_of_a_film_atom_Å": 0.47, "strain_energy_of_the_film_without_its_guests_on_the_structures_mesh_eV": 1.32, "wavenumbers_cm-1": "514 518 537"}}}, "barriers": {"rates": "By transition-state theory for one atom, at kT/h over the highest in free energy of the top and the two states, with no tunnelling or count of equivalent paths. Only that atom vibrates, harmonically and as in rev-vdW-DF2, with modes under 50 cm⁻¹ raised to that. At a top it has the two modes across its own motion.", "°C": [200, 300, 400], "from the face to the shallow state": {"route": "PET-MAD's route has 10 saddles, of which DFT tried the highest 1.", "inward": {"no_single_barrier_or_rate": "In rev-vdW-DF2 on the structures' mesh, the route passes a minimum 2.01 eV under this state, at a depth of 0.8 Å, from which it has to climb 1.13 eV. That minimum would hold the atom, and the top's height wouldn't give the time that this way takes."}, "outward": {"no_single_barrier_or_rate": "In rev-vdW-DF2 on the structures' mesh, the route passes a minimum 1.13 eV under this state, at a depth of 0.8 Å, from which it has to climb 2.61 eV. That minimum would hold the atom, and the top's height wouldn't give the time that this way takes."}, "top_in_rev-vdW-DF2": {"height_over_the_clean_face's_outermost_atoms_Å": 1.15, "nearest_neighbours_Å": {"Pd": [1.97, 1.99, 2.03]}, "nearest_other_guest_Å": 2.69, "bader_charge_e": -0.58, "largest_move_of_a_film_atom_Å": 0.91, "strain_energy_of_the_film_without_its_guests_on_the_structures_mesh_eV": 1.02, "wavenumbers_cm-1": "394 462", "it_and_its_neighbours_Å": "O 0.00 0.00 1.15; Pd -0.07 -1.55 -0.07; Pd -1.37 0.85 -0.02; Pd 1.41 0.80 -0.08; O 1.34 -2.33 1.12; O -1.47 -2.85 1.84; O -1.35 2.49 1.14; O -4.04 2.39 1.16; O 1.36 2.33 1.18; O -2.73 0.23 1.36; O 4.06 -2.37 1.40; O 2.80 0.05 1.13"}, "minima_on_its_two_sides_in_rev-vdW-DF2": {"outer": {"is": "on the face", "depth_Å": -1.52, "eV_against_the_top_on_the_structures_mesh": -0.6}, "inner": {"is": "with one of the film's atoms moved by over 1.5 Å", "depth_Å": -1.4, "eV_against_the_top_on_the_structures_mesh": -1.13}}}, "from the shallow state to the deep state": "Unknown, which doesn't show that it's high. The search with the potential found no route."}, "doubts": ["Some of these results are doubtful; see the notes after them."], "notes_on_the_results": {"doubts": ["The state on the face isn't the lowest that was found. A structure with one of the film's atoms moved by over 1.5 Å lies 3.25 eV lower, in rev-vdW-DF2 on the structures' mesh, and such structures weren't sought for themselves.", "The shallow state has one of the film's atoms 1.4 Å off its site, so its energy includes that rearrangement.", "The shallow state isn't the lowest that was found. A structure with one of the film's atoms moved by over 1.5 Å lies 1.13 eV lower, in rev-vdW-DF2 on the structures' mesh, and such structures weren't sought for themselves.", "The deep state isn't the lowest that was found. A structure with one of the film's atoms moved by over 1.5 Å lies 1.83 eV lower, in rev-vdW-DF2 on the structures' mesh, and such structures weren't sought for themselves.", "The top before the shallow state is mainly a motion of other atoms than the one that goes in, so its prefactors are rough."]}, "run_times": ["rev-vdW-DF2 single points on a crystal at several volumes in VASP (1 atoms): 374 s on 16 vCPUs (AMD EPYC).", "RPBE single points on a crystal at several volumes in VASP (1 atoms): 25 s on 16 vCPUs (AMD EPYC).", "BEEF-vdW single points on a crystal at several volumes in VASP (1 atoms): 225 s on 16 vCPUs (Intel Xeon).", "r²SCAN+rVV10 single points on a crystal at several volumes in VASP (1 atoms): 84 s on 16 vCPUs (AMD EPYC).", "a search with the learned potential PET-MAD, 8 runs (54 to 63 atoms): 20 to 8,155 s each on 16 vCPUs (AMD EPYC, Intel Xeon).", "rev-vdW-DF2 relaxation of a slab in VASP, with the learned potential PET-MAD choosing the steps, 18 runs (54 to 63 atoms): 584 to 3,507 s each on 16 vCPUs (AMD EPYC, Intel Xeon).", "rev-vdW-DF2 single point on a slab in VASP, with Bader's charges by critic2, 6 runs (54 to 63 atoms): 596 to 1,108 s each on 16 vCPUs (AMD EPYC, Intel Xeon).", "RPBE, BEEF-vdW and r²SCAN+rVV10 single points on a slab in VASP, 5 runs (54 to 63 atoms): 1,892 to 6,448 s each on 16 vCPUs (AMD EPYC, Intel Xeon).", "rev-vdW-DF2 test for spin in VASP (54 atoms): 1,573 s on 16 vCPUs (AMD EPYC).", "rev-vdW-DF2 test for spin, force constants of a guest, and single point without it in VASP, 4 runs (63 atoms): 3,069 to 6,381 s each on 16 vCPUs (AMD EPYC, Intel Xeon).", "rev-vdW-DF2 search for a saddle in VASP, with the learned potential PET-MAD choosing the steps (63 atoms): 2,149 s on 16 vCPUs (Intel Xeon).", "rev-vdW-DF2 relaxations from a saddle's two sides in VASP, with the learned potential PET-MAD choosing the steps (63 atoms): 3,402 s on 16 vCPUs (AMD EPYC).", "rev-vdW-DF2 relaxation of a molecule, and its single points in four functionals, in VASP, 2 runs (2 to 3 atoms): 132 to 209 s each on 16 vCPUs (AMD EPYC)."]}